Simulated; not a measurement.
{"formula": "Rh2PtSn", "space_group": "P4/mmm", "property": "band gap", "method": {"name": "HSE06, without phonons or spin–orbit coupling", "program": "dft", "known_error": "In our tests HSE06 closed several narrow gaps, of up to 0.3 eV, and an optical one of 0.75 eV. A zero can also be false where the real crystal has a lower symmetry."}, "structure": {"cell": {"a": 4.003, "c": 3.86}, "sites": [["Rh", "2e", 0, 0.5, 0.5], ["Pt", "1a", 0, 0, 0], ["Sn", "1c", 0.5, 0.5, 0]], "relaxed_in": "r²SCAN", "starting_structure": "a calculated one from the Alexandria database"}, "values": {"band_gap_eV": 0.0, "band_gap_with_spin_orbit_eV": null}, "ground_state": {"method": "r²SCAN", "program": "dft", "energy_above_hull_meV_per_atom": 6, "band_gap_eV": 0.0, "band_gap_with_spin_orbit_eV": 0.0, "magnetic_order": "none"}, "notes_on_the_results": {"notes": ["HSE06 with spin–orbit coupling wasn't run, since so plain a metal would have no gap with it either."]}, "run_times": {"this_property": ["HSE06 single point with band energies (4 atoms, 250 k-points, bands at 8 k-points): 9 s on 16 vCPUs (AMD EPYC)."]}}